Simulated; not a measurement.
{"formula": "CuZn2", "space_group": "C2/m", "property": "plasma frequency and Fermi velocity", "method": {"name": "r²SCAN", "program": "The DFT code and BoltzTraP2 26.3.1", "known_error": "In our tests on 28 metals, its plasma frequencies missed the measured ones by 13% in the median and were mostly too high, most of all in the magnets Fe and FeSn, at 1.7 and 2.6 times the measured."}, "notes": ["BoltzTraP2 interpolated the bands from 6238 irreducible k-points. The sums over the Fermi surface are at 300 K, without spin–orbit coupling. The plasma frequency is Drude's, unscreened. All electrons are taken to have one mean free path λ, which isn't calculated. Correlations that make electrons heavier are left out."], "structure": {"cell": {"a": 9.61, "b": 2.677, "c": 6.235, "beta": 104.64}, "sites": [["Cu", "4i", 0.0297, 0, 0.3053], ["Zn", "4i", 0.3145, 0, 0.3687], ["Zn", "4i", 0.3634, 0, 0.9695]], "relaxed_in": "r²SCAN", "starting_structure": "a calculated one from the Alexandria database"}, "values": {"plasma_frequency_eV": 8.8, "rms_fermi_velocity_1e5_m_per_s": 12.7, "resistivity_times_mean_free_path_1e-16_ohm_m2": 8.37, "lowest_plasma_frequency_eV": 8.35, "highest_plasma_frequency_eV": 9.07, "resistivity_times_mean_free_path_along_best_axis_1e-16_ohm_m2": 7.75, "resistivity_times_mean_free_path_along_worst_axis_1e-16_ohm_m2": 9.57}, "ground_state": {"method": "r²SCAN", "program": "dft", "energy_above_hull_meV_per_atom": 28, "magnetic_order": "none"}, "notes_on_the_results": {"notes": ["The plasma frequency is 9.07 eV at 19° from [101], 8.96 along b and 8.35 at 5° from [10−1], with a root mean square of 8.80. On their own k-mesh, these sums have 0.24 states per eV and atom at the Fermi level.", "The resistivity times λ is 7.75 × 10⁻¹⁶ Ω m² along b, 8.00 at 20° from [101] and 9.57 at 4° from [10−1], with a harmonic mean of 8.37."]}, "run_times": {"this_property": ["r²SCAN single point with band energies (6 atoms, 648 k-points, bands at 262 k-points): 27 s on 4 vCPUs (Intel Xeon).", "r²SCAN single point with band energies, 8 runs (6 atoms, 648 k-points): from 10 s (bands at 2,080 k-points) to 30 s (bands at 1,926 k-points) on 16 vCPUs, summing to 2.2 min.", "BoltzTraP2, band interpolation and Boltzmann transport, 3 runs (6 atoms, 4 bands): from 5 s (262 irreducible k-points) to 18 s (1,926 irreducible k-points) on 4 vCPUs (AMD EPYC), summing to 30 s.", "BoltzTraP2, band interpolation and Boltzmann transport (6 atoms, 4 bands, 6,238 irreducible k-points): 95 s on 32 vCPUs (AMD EPYC).", "Together these used 90 vCPU-minutes."]}}